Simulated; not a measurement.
{"formula": "TlSmTe2", "space_group": "R-3m", "property": "electronic permittivity and Born charges", "method": {"name": "HSE06 perturbation theory, with the ions held, on the structure from r²SCAN+rVV10", "program": "our DFT code", "known_error": "In our tests of HSE06 on 19 crystals without moments, the electronic permittivity was typically 2% from the measured one, and at worst 35% too low, but no tested crystal had 4f in the core."}, "notes": ["The indices and the reflectance, at normal incidence, hold well below the gap and above the vibrations, and the polarisability is by Clausius and Mossotti's relation. A single permittivity is a mean over directions, and the single index and the reflectance follow from the mean electronic permittivity. The principal indices are listed lowest first, and the birefringence is their spread.", "Tensors have x along a and y in the plane of a and b, and a Born tensor is that of the atom at its site's listed position, with a row for each direction of the field.", "The structure's stability wasn't tested in HSE06.", "The values leave out spin–orbit coupling.", "The remaining notes are on the crystal's structure and ground state.", "Sm is calculated as trivalent, with its 4f electrons held in the core, so their moment and levels are left out. Its PAW file is pslibrary's, regenerated with an added f projector that was set by agreement with VASP.", "Sm's empty 4f level may really lie below the conduction band, and narrow the gap.", "Without spin–orbit coupling, a narrow gap in r²SCAN+rVV10 of a compound of Sb, Te, Hg or Tl can be too wide as well as too narrow.", "With spin–orbit coupling a gap in r²SCAN+rVV10 is usually too narrow, so it needn't be nearer the real one than the gap without.", "The ground state's values with spin–orbit coupling are our DFT code's without it, plus the changes that VASP finds in r²SCAN, since our DFT code can't add it with our PAW files that hold 4f electrons in the core."], "caution": "Some of these results are doubtful; see the notes after them.", "values": {"electronic_permittivity": 8.78, "refractive_index": 2.96, "principal_refractive_indices": [2.944, 2.944, 3.0], "birefringence": 0.056, "reflectance_below_the_gap": 0.245, "electronic_polarisability_Å3_per_formula_unit": 24.2, "electronic_permittivity_tensor": [[8.67, 0, 0], [0, 8.67, 0], [0, 0, 9.0]], "born_charges_e": [{"site": "Tl", "mean": 2.23, "tensor": [[1.77, 0, 0], [0, 1.77, 0], [0, 0, 3.14]]}, {"site": "Sm", "mean": 3.78, "tensor": [[4.33, 0, 0], [0, 4.33, 0], [0, 0, 2.69]]}, {"site": "Te", "mean": -3.0, "tensor": [[-3.05, 0, 0], [0, -3.05, 0], [0, 0, -2.91]]}]}, "structure": {"cell": {"a": 4.476, "c": 24.247}, "sites": [["Tl", "3a", 0, 0, 0], ["Sm", "3b", 0, 0, 0.5], ["Te", "6c", 0, 0, 0.2401]], "relaxed_in": "r²SCAN+rVV10", "starting_structure": "a calculated one from the Materials Project"}, "ground_state": {"method": "r²SCAN+rVV10", "program": "our DFT code", "energy_above_hull_meV_per_atom": 0, "magnetic_order_without_4f_moments": "none"}, "notes_on_the_results": {"notes": ["The field's first k-mesh was too coarse, so HSE06's response is from a finer one.", "Where the gap without exact exchange is narrow or closed, as it is here, HSE06's electronic permittivity can be far off.", "The remaining notes are on the crystal's structure and ground state.", "The ground state's band edges weren't searched for again with spin–orbit coupling, so its gap with that may be too wide."]}, "run_times": {"this_property": ["Our DFT code, HSE06 single point (4 atoms, 64 k-points): 26 s on 16 vCPUs (AMD EPYC).", "Our DFT code, HSE06 DFPT permittivity and Born charges with their ground state (4 atoms, 64 k-points): 4.8 min on 16 vCPUs (AMD EPYC).", "Our DFT code, HSE06 DFPT permittivity and Born charges with their ground state (4 atoms, 256 k-points, 256-point k-mesh for the field's response in a reduced basis, 1,176-point k-mesh for the sum of the electric susceptibility, 3×3×3 k-mesh for the exact exchange in that response): 8.8 min on 32 vCPUs (AMD EPYC).", "Our DFT code, r²SCAN DFPT permittivity and Born charges with their ground state, 2 runs (4 atoms): 28 s (64 k-points) and 2.7 min (196 k-points, 256-point k-mesh for the field's response in a reduced basis, 2,160-point k-mesh for the sum of the electric susceptibility) on 4 vCPUs (AMD EPYC).", "Together these used 6.3 vCPU-hours."]}}